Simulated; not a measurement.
{"material": "amorphous Zr₆₅Ta₂₉Hf₆ oxide", "family": "optical oxide films and glasses", "design": {"base": "Zr", "second": "Ta", "second_percent": 29, "third": "Hf", "third_percent": 6, "fourth": null, "fourth_percent": 0}, "nominal_atomic_percent": {"Hf": 1.91, "O": 68.2, "Ta": 9.22, "Zr": 20.67}, "method": "One cell of this glass, which learned potentials quenched from the melt and DFT then relaxed. One cell's values scatter about the glass's. Springs kept the hot anions from pairing. So fast a quench leaves more disorder than a real glass has, and the composition may really crystallise or unmix. VASP then calculated the cells in r²SCAN+rVV10 at one k-point, without spin. A cell counts as relaxed if no force is over 0.15 eV/Å. A learned potential proposes how the ions follow a strain or a field, and directions in which it slides are pinned. That can leave one cell's modulus a fifth too high. The moduli are Voigt's averages, an upper bound. Neighbours are counted within 1.32 times the cation's usual distance to its three nearest anions, and their means are over the cations. The mean bond length averages each kind of bond's median. The formation energy is from the elements' crystals and molecules, whose runs had their own cutoff and k-meshes, with no correction. The electrons' responses are plain r²SCAN's. The spectrum is of independent electrons on a finer mesh, with the empty bands raised by HSE06's shift. Tauc's line is fitted where α is 30,000 to 200,000 per cm, and no gap is given where it ends well below the cells' lowest transitions. The index is at 633 nm, from ε∞ in a finite field, with that spectrum's dispersion.", "check_against_measurements": {"summary": "Against measurements on dense films and bulk glasses of oxides and oxynitrides, this method's mean error, and its root-mean-square error in a change, were: density 1% low and 5% (45 cases); Young's modulus 18% low and 21% (29 cases); index 1% high and 3% (34 cases); dielectric constant κ 3% low and 37% (76 cases); Tauc gap 13% low and 23% (31 cases, and 1 with no value). Over amorphous materials of all sorts, they were 1% high and 2% for 50 bond lengths, and 1% high and 13% for 53 coordination numbers. No formation energy or thermal conductivity was compared.", "properties": {"density": {"bar": "met", "least_change_taken_as_resolved": "12%"}, "Young's modulus": {"bar": "missed, with an error in a change of 21% (23% among films), against a bar of 11% and 64% for predicting no change", "least_change_taken_as_resolved": "26%"}, "refractive index": {"bar": "missed, with an error in a change of 4.1% among films, against a bar of 3.5% and 19% for predicting no change", "least_change_taken_as_resolved": "7%"}, "dielectric constant κ": {"bar": "missed, with an error in a change of 37% (45% among films), against a bar of 15% and 90% for predicting no change", "least_change_taken_as_resolved": "57%"}, "Tauc gap": {"bar": "missed, with an error in a change of 23%, against a bar of 9% and 39% for predicting no change", "least_change_taken_as_resolved": "26%"}, "mean bond length": {"bar": "missed, with an error in a change of 2.7% among films, against a bar of 2% and 22% for predicting no change", "least_change_taken_as_resolved": "4%"}, "mean coordination number": {"bar": "missed, with an error in a change of 13% (15% among films), against a bar of 10% and 69% for predicting no change", "least_change_taken_as_resolved": "17%"}}}, "known_limit": "In the comparison with measurements, five of nine films with much La or Zr had a calculated κ of 1.6 to 1.8 times the measured one, though two of LaLuO₃ had a third too little. So a rise in κ that comes from adding either may not be real.", "atoms_in_the_cell": {"Hf": 1, "O": 69, "Ta": 10, "Zr": 21}, "density_g_per_cm3": 6.519, "youngs_modulus_gpa": 121.332, "mean_coordination": 6.562, "mean_bond_length_angstrom": 2.095, "formation_energy_ev_per_atom": -3.454, "bulk_modulus_gpa": 108.393, "shear_modulus_gpa": 46.189, "failures": [], "structure_from_the_learned_potential": {"cubic_cell_side_angstrom": 10.867, "positions_angstrom": {"Hf": [[10.245, 1.362, 1.591]], "O": [[8.466, 10.522, 8.272], [7.498, 4.354, 10.154], [4.382, 9.761, 6.362], [3.018, 3.239, 10.028], [10.091, 6.048, 10.241], [7.854, 10.059, 3.981], [3.337, 3.476, 2.677], [2.196, 6.461, 5.177], [10.427, 0.991, 3.586], [2.09, 9.184, 9.046], [2.183, 5.146, 1.21], [5.427, 3.323, 8.649], [9.146, 2.665, 0.206], [8.314, 0.617, 1.898], [10.397, 2.967, 8.279], [4.717, 9.11, 9.114], [0.402, 6.32, 7.011], [8.382, 9.251, 10.837], [9.058, 2.917, 2.672], [0.102, 6.366, 2.693], [1.439, 4.023, 4.517], [4.532, 2.114, 5.81], [5.577, 4.278, 1.252], [6.918, 5.603, 3.952], [9.533, 8.337, 2.411], [0.981, 9.263, 3.964], [8.86, 2.298, 5.346], [0.997, 1.561, 0.174], [10.547, 8.836, 9.388], [6.121, 2.072, 0.522], [5.492, 0.987, 3.104], [2.65, 0.945, 4.577], [4.057, 9.46, 3.815], [1.566, 9.656, 6.428], [7.134, 7.627, 8.817], [9.796, 10.585, 5.97], [8.002, 5.244, 1.646], [2.033, 3.871, 7.493], [8.825, 7.559, 4.864], [4.46, 5.769, 3.484], [5.862, 9.815, 0.989], [1.883, 6.375, 9.098], [6.648, 0.912, 5.59], [6.901, 9.133, 6.524], [4.827, 7.272, 5.535], [2.483, 1.362, 7.304], [2.945, 7.794, 7.172], [0.17, 10.217, 1.367], [8.669, 5.048, 7.945], [6.925, 6.376, 6.579], [7.8, 2.16, 7.892], [6.36, 4.002, 6.434], [0.7, 4.003, 10.444], [4.798, 6.031, 8.035], [3.878, 4.612, 5.733], [2.922, 9.696, 0.697], [2.927, 0.66, 9.627], [5.149, 0.845, 8.23], [7.143, 7.622, 2.388], [0.693, 2.906, 2.257], [0.454, 2.032, 5.857], [9.581, 5.065, 4.702], [9.476, 8.167, 7.194], [4.725, 7.175, 0.733], [2.357, 7.511, 2.917], [0.263, 0.578, 8.723], [6.731, 3.01, 2.973], [3.617, 1.734, 1.013], [1.105, 7.808, 0.524]], "Ta": [[5.626, 5.54, 5.3], [2.1, 3.13, 0.993], [7.618, 3.44, 1.174], [1.047, 6.033, 10.675], [4.492, 8.931, 0.152], [4.961, 2.556, 2.143], [8.622, 8.874, 9.039], [8.444, 9.26, 5.61], [6.089, 2.106, 7.067], [0.617, 8.279, 2.336]], "Zr": [[9.352, 6.148, 6.422], [4.634, 0.212, 4.753], [2.756, 5.762, 7.099], [6.587, 5.037, 8.333], [7.755, 9.494, 1.813], [1.445, 2.323, 8.858], [5.832, 6.116, 2.077], [4.599, 1.94, 9.918], [0.815, 8.194, 7.787], [9.525, 4.177, 9.634], [10.436, 3.185, 4.281], [8.89, 6.446, 3.098], [3.225, 10.407, 7.898], [2.926, 8.37, 5.002], [9.544, 1.304, 7.387], [2.609, 2.812, 5.803], [2.391, 5.505, 3.386], [0.815, 0.169, 4.976], [5.461, 7.974, 7.447], [7.823, 1.406, 3.866], [1.191, 10.311, 10.444]]}}, "structure_relaxed_by_dft": {"cubic_cell_side_angstrom": 10.845, "positions_angstrom": {"Hf": [[10.226, 1.369, 1.584]], "O": [[8.448, 10.489, 8.234], [7.479, 4.334, 10.143], [4.37, 9.739, 6.342], [3.021, 3.229, 10.008], [10.061, 6.034, 10.232], [7.833, 10.032, 3.969], [3.329, 3.462, 2.697], [2.177, 6.458, 5.168], [10.366, 0.997, 3.591], [2.082, 9.15, 9.041], [2.184, 5.129, 1.209], [5.424, 3.31, 8.637], [9.142, 2.654, 0.202], [8.298, 0.634, 1.889], [10.397, 2.965, 8.261], [4.699, 9.092, 9.102], [0.393, 6.311, 6.995], [8.344, 9.241, 10.81], [9.037, 2.926, 2.656], [0.118, 6.348, 2.651], [1.43, 4.02, 4.519], [4.546, 2.104, 5.788], [5.559, 4.266, 1.277], [6.911, 5.607, 3.941], [9.52, 8.324, 2.392], [0.991, 9.248, 3.954], [8.848, 2.312, 5.353], [1.002, 1.559, 0.173], [10.504, 8.805, 9.372], [6.128, 2.068, 0.529], [5.514, 0.974, 3.1], [2.654, 0.931, 4.559], [4.075, 9.429, 3.788], [1.555, 9.646, 6.421], [7.102, 7.568, 8.816], [9.78, 10.565, 5.949], [7.981, 5.244, 1.639], [2.038, 3.858, 7.474], [8.816, 7.563, 4.847], [4.454, 5.768, 3.48], [5.841, 9.811, 0.985], [1.873, 6.357, 9.073], [6.658, 0.884, 5.597], [6.866, 9.106, 6.534], [4.798, 7.254, 5.525], [2.495, 1.356, 7.287], [2.94, 7.795, 7.166], [0.167, 10.207, 1.38], [8.645, 5.031, 7.926], [6.901, 6.372, 6.564], [7.8, 2.166, 7.889], [6.344, 3.995, 6.418], [0.706, 3.994, 10.43], [4.763, 6.0, 7.993], [3.857, 4.594, 5.693], [2.897, 9.69, 0.735], [2.925, 0.643, 9.621], [5.144, 0.838, 8.211], [7.128, 7.618, 2.392], [0.695, 2.888, 2.27], [0.468, 2.03, 5.845], [9.565, 5.071, 4.676], [9.434, 8.148, 7.175], [4.697, 7.161, 0.714], [2.364, 7.5, 2.9], [0.271, 0.562, 8.696], [6.728, 3.01, 2.983], [3.611, 1.739, 1.012], [1.116, 7.815, 0.496]], "Ta": [[5.612, 5.525, 5.284], [2.098, 3.114, 0.992], [7.609, 3.428, 1.176], [1.047, 6.021, 10.663], [4.462, 8.926, 0.16], [4.961, 2.551, 2.159], [8.585, 8.841, 9.018], [8.415, 9.25, 5.618], [6.086, 2.104, 7.053], [0.632, 8.277, 2.312]], "Zr": [[9.323, 6.14, 6.403], [4.646, 0.199, 4.74], [2.745, 5.748, 7.087], [6.573, 5.046, 8.333], [7.733, 9.485, 1.816], [1.457, 2.319, 8.831], [5.82, 6.121, 2.065], [4.601, 1.927, 9.903], [0.809, 8.181, 7.779], [9.505, 4.166, 9.609], [10.412, 3.19, 4.275], [8.877, 6.441, 3.081], [3.217, 10.376, 7.885], [2.914, 8.361, 4.98], [9.533, 1.306, 7.374], [2.615, 2.798, 5.774], [2.387, 5.488, 3.383], [0.809, 0.17, 4.966], [5.42, 7.954, 7.427], [7.828, 1.396, 3.864], [1.191, 10.293, 10.43]]}}, "run_times": ["melt and quench on the learned potential PET-MAD-S 1.6 (with VASP's single points, to correct its pressure), 6 runs (97 to 104 atoms): 7,849 to 9,278 s each on 4 vCPUs (AMD EPYC).", "r²SCAN+rVV10 relaxation in VASP, 6 runs (97 to 104 atoms): 312 to 1,678 s each on 16 vCPUs (AMD EPYC, Intel Xeon).", "r²SCAN response to a field in VASP, 4 runs (97 to 104 atoms): 1,474 to 3,761 s each on 16 vCPUs (AMD EPYC, Intel Xeon).", "r²SCAN+rVV10 force constants in VASP, 4 runs (97 to 104 atoms): 663 to 770 s each on 16 vCPUs (AMD EPYC, Intel Xeon).", "r²SCAN+rVV10 elastic constants in VASP, 6 runs (97 to 104 atoms): 967 to 1,354 s each on 16 vCPUs (AMD EPYC).", "HSE06 levels in VASP, 4 runs (97 to 104 atoms): 345 to 546 s each on 16 vCPUs (AMD EPYC, Intel Xeon).", "r²SCAN optical spectrum in VASP, 4 runs (97 to 104 atoms): 889 to 1,229 s each on 16 vCPUs (AMD EPYC)."]}